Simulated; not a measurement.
{"formula": "BaAgBiSe3", "space_group": "P2_1/m", "property": "Seebeck coefficient against doping and temperature", "of": {"carriers": "electrons"}, "method": {"name": "Boltzmann equation at a constant relaxation time, on r²SCAN's bands with spin–orbit coupling and without rVV10", "program": "The DFT code and BoltzTraP2 26.3.1", "known_error": "In our tests on 18 doped crystals with gaps under 1 eV in r²SCAN, it missed 76 measured coefficients by 24 μV/K in the median, and nine in ten by under 100. Our checks add no k-points between the lines that a note describes, so a value can occasionally be off by several times what they show, above all where many bands cross near an edge, as in a supercell."}, "notes": ["The undoped values hang on the gap, and the coefficient above all on the assumption that electrons and holes have the same relaxation time. At 300 K they hold only for a perfect crystal, since a real one's defects can outnumber so few carriers.", "Each mass is that of one parabolic band with as many electrons and the same conductivity or Seebeck coefficient. Those are of the electrons alone, and count the undoped crystal's own among them.", "While one sign of carrier conducts, the coefficient depends on how the relaxation time changes with energy, and not on its length. The second set of values has scattering in proportion to the density of states, which in doped crystals missed measurements by more, nearly always falling short, and sometimes had the wrong sign.", "The highest power factor is sought among the dopings of 10¹⁷ to 10²¹ per cm³ that give the coefficient the carriers' own sign, and leave the Fermi level within 0.5 eV of the gap.", "Doping only moves the Fermi level in the static crystal's bands, which is crude at 10²¹ per cm³. Phonon drag and polarons are left out, and whether the crystal can be so doped or so heated isn't calculated.", "The remaining notes are on the crystal's structure and ground state.", "r²SCAN+rVV10 puts Cu's and Ag's filled d levels too high, so such a compound's gap is typically 0.6 to 1.1 eV too narrow, and can close.", "With spin–orbit coupling a gap in r²SCAN+rVV10 is usually too narrow, so it needn't be nearer the real one than the gap without."], "caution": "Some of these results are doubtful; see the notes after them.", "structure": {"cell": {"a": 8.703, "b": 4.304, "c": 9.486, "beta": 105.05}, "sites": [["Ag", "2e", 0.0828, 0.25, 0.0867], ["Ba", "2e", 0.2004, 0.25, 0.7516], ["Bi", "2e", 0.6769, 0.25, 0.6541], ["Se", "2e", 0.1002, 0.25, 0.3778], ["Se", "2e", 0.5547, 0.25, 0.3395], ["Se", "2e", 0.7536, 0.25, 0.9782]], "relaxed_in": "r²SCAN+rVV10", "starting_structure": "a calculated one from the Alexandria database"}, "values": {"net_doping_per_cm3": [1e+18, 1e+19, 1e+20, 1e+21], "seebeck_coefficient_microvolt_per_K": {"300 K": [-449, -255, -82, -6], "600 K": [-498, -325, -136, -18], "900 K": [-275, -334, -174, -34]}, "seebeck_coefficient_with_scattering_by_density_of_states_microvolt_per_K": {"300 K": [-400, -212, -62, 22], "600 K": [-477, -289, -104, 12], "900 K": [-367, -315, -135, 3]}, "seebeck_coefficient_by_axis_microvolt_per_K": {"best conducting": {"300 K": [-451, -257, -83, -14], "600 K": [-496, -328, -139, -27], "900 K": [-249, -333, -178, -41]}, "second": {"300 K": [-446, -252, -78, 54], "600 K": [-507, -319, -128, 41], "900 K": [-388, -340, -158, 13]}, "third": {"300 K": [-387, -192, -40, -38], "600 K": [-447, -276, -111, -46], "900 K": [null, -259, -176, -67]}}, "conductivity_over_relaxation_time_1e18_per_ohm_m_s": {"300 K": [0.076, 0.75, 6.6, 24], "600 K": [0.07, 0.65, 5.9, 24], "900 K": [0.26, 0.62, 5.0, 23]}, "conductivity_over_relaxation_time_by_axis_1e18_per_ohm_m_s": {"best conducting": {"300 K": [0.17, 1.6, 15, 62], "600 K": [0.16, 1.5, 13, 61], "900 K": [0.61, 1.4, 12, 58]}, "second": {"300 K": [0.058, 0.57, 4.9, 9.2], "600 K": [0.051, 0.48, 4.2, 9.2], "900 K": [0.16, 0.43, 3.5, 9.3]}, "third": {"300 K": [0.0032, 0.028, 0.12, 0.92], "600 K": [0.0018, 0.016, 0.11, 0.79], "900 K": [0.0074, 0.014, 0.096, 0.72]}}, "undoped_seebeck_coefficient_microvolt_per_K": {"300 K": -635, "600 K": -343, "900 K": -241}, "undoped_seebeck_coefficient_with_scattering_by_density_of_states_microvolt_per_K": {"300 K": -1042, "600 K": -538, "900 K": -365}, "undoped_seebeck_coefficient_by_axis_microvolt_per_K": {"best conducting": {"300 K": -538, "600 K": -288, "900 K": -209}, "second": {"300 K": -963, "600 K": -550, "900 K": -386}, "third": {"300 K": -972, "600 K": -282, "900 K": null}}, "undoped_conductivity_over_relaxation_time_1e18_per_ohm_m_s": {"300 K": 1.9e-05, "600 K": 0.021, "900 K": 0.24}, "undoped_conductivity_over_relaxation_time_by_axis_1e18_per_ohm_m_s": {"best conducting": {"300 K": 4.4e-05, "600 K": 0.048, "900 K": 0.56}, "second": {"300 K": 1.2e-05, "600 K": 0.013, "900 K": 0.14}, "third": {"300 K": 6.7e-07, "600 K": 0.00053, "900 K": 0.0072}}, "undoped_carriers_of_each_sign_per_cm3": {"300 K": 190000000000000.0, "600 K": 2.5e+17, "900 K": 3.3e+18}, "fermi_level_above_the_conduction_band_bottom_eV": {"300 K": [-0.07, -0.01, 0.1, 0.42], "600 K": [-0.19, -0.07, 0.08, 0.42], "900 K": [-0.24, -0.16, 0.04, 0.41]}, "conductivity_mass_in_electron_masses": {"300 K": [0.37, 0.38, 0.43, 1.2], "600 K": [0.43, 0.43, 0.48, 1.2], "900 K": [0.51, 0.51, 0.56, 1.2]}, "seebeck_mass_in_electron_masses": {"300 K": [0.71, 0.71, 0.61, null], "600 K": [0.63, 0.62, 0.57, 0.3], "900 K": [0.58, 0.58, 0.55, 0.37]}, "highest_power_factor_over_relaxation_time_1e10_W_per_m_K2_s": {"300 K": 6.1, "600 K": 11, "900 K": 15}, "doping_at_that_power_factor_per_cm3": {"300 K": 3e+19, "600 K": 6e+19, "900 K": 1e+20}, "seebeck_coefficient_at_that_power_factor_microvolt_per_K": {"300 K": -160, "600 K": -172, "900 K": -177}, "gap_of_these_bands_eV": 0.64}, "ground_state": {"method": "r²SCAN+rVV10", "program": "dft", "energy_above_hull_meV_per_atom": 8, "magnetic_order": "none"}, "notes_on_the_results": {"notes": ["The undoped crystal's own electrons and holes change the coefficient by 10 μV/K or more up to 10¹⁸ per cm³ at 600 K and up to 10¹⁹ at 900 K, and the second set's often at heavier doping and lower temperature too. Those values hang on the gap, and on giving electrons and holes the same relaxation time. r²SCAN usually makes a gap too narrow. HSE06 gives these bands a gap of 1.00 eV.", "The bands have a gap of 0.64 eV, against a gap of 1.19 eV without spin–orbit coupling.", "Within 0.3 eV of their bottom, the conduction bands have minima at the zone-boundary point k = (0.5, 0, −0.5) (one valley). Here k is in the reciprocal axes of the conventional cell. Valleys with a barrier of under 15 meV between them count as one. Where two bands cross, the interpolation can make the crossing look like a valley.", "The sums count the calculated bands' states within 1.2 eV of the band edges, with BoltzTraP2's limit on the Fermi function's argument (fd._FD_XMAX) set to 60. For the second set, our script finds the mean squared velocity at each energy in bins of 0.005 meV, on up to eight randomly shifted k-meshes.", "BoltzTraP2 interpolated the bands from 1,089 k-points that symmetry leaves distinct, and misses further points near the edges by about 1 meV. The crystal's lattice planes lie up to 9.2 Å apart, so each k-point near a band edge was put on a line of 16 across the zone, at right angles to those planes. As a check, the sums were repeated with lines of half as many, and with a Fourier series that is smoother from one line to the next, each time with other random shifts. That changes the given tables of Seebeck coefficients and conductivities by 3% or less, with a coefficient's size taken as at least 86 μV/K and at most 500. Any that it changes by over 5%, or doesn't give, is null, as is an axis's coefficient wherever its conductivity is. So is any mass or power factor that rests on one, or itself changes by over 10%, or whose best doping isn't settled. A Seebeck mass is also null where the coefficient is under 10 μV/K in size.", "The values without an axis are for grains of all orientations side by side. In so low a symmetry the axes are the conductivity's principal ones, which are found anew at each doping and temperature. It can conduct under 5% as well along the third as it does at best, so the coefficient there is of little use, and a few carriers of the other sign can set it."]}, "run_times": {"this_property": ["r²SCAN single point, 2 runs (12 atoms): 16 s (30 k-points) and 25 s (120 k-points) on 4 vCPUs (AMD EPYC).", "r²SCAN single point with band energies (12 atoms, 30 k-points, bands at 73 k-points): 14 s on 16 vCPUs (AMD EPYC).", "r²SCAN single point with band energies (12 atoms, 30 k-points, bands at 45 k-points): 26 s on 4 vCPUs (AMD EPYC).", "r²SCAN+SOC single point with band energies, 5 runs (12 atoms, 30 k-points): from 24 s (bands at 39 k-points) to 71 s (bands at 114 k-points) on 16 vCPUs (AMD EPYC), summing to 4.1 min.", "r²SCAN+SOC single point with band energies, 4 runs (12 atoms, 30 k-points): from 2.3 min to 3.9 min (both of those: bands at 178 k-points) on 16 vCPUs (Intel Xeon), summing to 14 min.", "BoltzTraP2, band interpolation and Boltzmann transport, 3 runs (12 atoms, 9 bands): from 39 s to 60 s (both of those: 1,089 irreducible k-points) on 4 vCPUs (AMD EPYC), summing to 2.5 min.", "BoltzTraP2, band interpolation and search for valleys (12 atoms, 9 bands, 385 irreducible k-points): 10 s on 4 vCPUs (AMD EPYC).", "Together these used 5.1 vCPU-hours."]}}